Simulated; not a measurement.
{"material": "amorphous SiO₂/largely crystalline HfO₂ with an oxide layer of Ba, at 3.6×10¹⁴ cations/cm²", "family": "thinner and thicker dipole layers between amorphous silica and largely crystalline hafnia", "design": {"dopant": "Ba", "codopant": null, "share": 50, "cations": 4}, "added_cations_1e14_per_cm2": {"Ba": 3.63}, "method": "Learned potentials made this structure. NEP89 quenched the two films, and PET-MAD relaxed them, and then, with every mass set to 25 u, melted the middle of the stack at 5000 K, held it at 3200 K for 4.5 ps, cooled it to 1400 K in 9 ps and then to 100 K, and relaxed it. r²SCAN at 500 eV (PAW, Γ point, dipole correction) then relaxed it for up to 12 steps, towards 0.12 eV/Å. Atoms tagged 0 stayed where the potentials put them, and those tagged 2 moved as one body. The undoped stacks' and crystalline oxides' values were calculated beforehand in the DFT code, with the same PAW files. A threshold shift is the vacuum step of a blank, which is the same stack with a layer of HfO₂, less this stack's. The blank's layer has as many cations as this one. What HSE06 adds to the blank is taken from a blank with eight. No cell was tested for whether bonds still join the silica to the hafnia.", "check_against_measurements": "At this dose the method failed its check. With La, Al and Y, mean shifts from the blank were 0.165 V off, where predicting no shift gives 0.166, though the three came out in the measured order. From the stack with no layer, which wasn't the check's zero, they were 0.05 V off. The measured values were interpolated or scaled from other doses, and the other elements and quantities are unchecked at this one. No measured shift was compared for Ba.", "limits": "There is no silicon channel, gate metal or fixed charge, and the layer was put at the interface by hand. The potentials have no explicit long-range electrostatics. PET-MAD's energies favour large dipoles more than r²SCAN's do, so it probably exaggerates differences between layers. The slab's free faces can set its gap. The melt's height is fixed by an assumed volume for each oxide, which the added thickness mostly repeats.", "note": "This is one small glass. Its step scatters from glass to glass by 0.6 to 1.2 V, depending on the layer, so only the mean of many is a prediction. A state's shares are as the DFT code divides it among the atoms, and another division would give other shares.", "zero_of_the_shifts": "The blank only adds HfO₂ to HfO₂, which should shift nothing, yet its vacuum step lies 0.21 ± 0.05 V from that of the stack with no layer, for an unknown cause. So the zero of these shifts is unsure by about that much, and those from the blank were mostly more negative than the measured ones.", "threshold_shift_of_all_cells_V": {"mean": -0.871, "standard_error": 0.087, "cells": 127, "mean_from_the_stack_with_no_layer": -0.658}, "r2SCAN": {"vacuum_step_hafnia_less_silica_eV": -1.61, "slab_gap_eV": 3.679, "highest_filled_state_shares": {"O": 0.93, "Si": 0.04, "Hf": 0.0, "Ba": 0.02}, "lowest_empty_state_shares": {"O": 0.39, "Si": 0.0, "Hf": 0.61, "Ba": 0.0}, "threshold_shift_V": 0.421, "largest_force_left_eV_per_angstrom": 0.055, "dopants": {"Ba": {"effective_coordination_number": 5.26, "oxygen_bond_angstrom": 2.694, "share_of_its_oxygens_on_Si": 0.52, "share_of_its_oxygens_on_Hf": 0.7}}, "Si_O_Si_bridges": 43, "oxygens_on_one_Si": 11, "O_O_bonds": 0}, "structure_from_the_learned_potentials": {"cell_angstrom": [10.5, 10.5, 28.0], "elements": "O O Si O O O O O O O Si O O O Si Si O O Si Si O O Si Si O O Si O Si Si O Si Si Si Si Si O Si Si O Si O Si O O O O O Si O O O O O O Si O O O O O O O Si O O Si O O O O O O Hf Hf Hf O O O Hf O O O O O Hf O O O Hf Hf Hf O O O Hf O O O O O Hf O O O O O O O Hf O O O O Hf O Hf O O Hf Hf O O O Hf O O O O O Hf O Hf Hf Hf Hf O Hf O O O Hf O Hf O O O Ba Ba O Ba Ba", "tags": "10100010110100101111011010000011100011111111101011110000100000100001011122112221211122111112122221211212212122121111121221112222222111121112222111111111", "positions_angstrom": [[8.419, 8.466, 9.983], [10.096, 2.97, 6.016], [0.788, 9.996, 11.228], [10.276, 7.886, 8.139], [8.275, 9.634, 7.495], [0.673, 5.413, 7.257], [8.143, 4.847, 10.38], [6.567, 9.819, 5.35], [1.179, 6.322, 9.687], [9.865, 9.393, 11.839], [7.968, 6.648, 6.364], [8.846, 1.768, 12.52], [10.433, 0.871, 7.56], [6.603, 4.826, 8.357], [6.106, 8.434, 13.127], [10.237, 1.318, 6.005], [4.423, 3.192, 13.317], [0.364, 2.854, 13.694], [7.657, 1.529, 11.452], [2.177, 5.576, 10.76], [8.426, 7.992, 5.509], [3.835, 2.162, 11.051], [5.023, 2.996, 11.842], [3.906, 7.888, 7.915], [3.565, 6.436, 10.967], [9.047, 0.356, 5.381], [1.273, 0.52, 8.391], [5.052, 3.951, 6.535], [8.095, 9.594, 5.883], [8.754, 8.41, 8.447], [6.262, 1.986, 12.082], [4.723, 7.479, 10.652], [3.148, 2.704, 9.662], [2.573, 0.771, 5.851], [4.541, 2.48, 6.986], [5.128, 10.182, 6.016], [0.855, 1.034, 11.803], [10.413, 2.306, 12.3], [8.332, 9.143, 11.413], [5.586, 7.16, 13.969], [6.585, 5.131, 9.976], [5.075, 8.546, 11.858], [3.612, 3.674, 17.902], [2.662, 4.204, 9.957], [1.467, 5.514, 12.161], [2.347, 10.496, 7.287], [7.453, 10.456, 11.21], [4.578, 6.407, 7.766], [9.062, 3.559, 9.938], [10.258, 3.318, 11.003], [6.096, 6.641, 10.332], [8.048, 2.27, 10.063], [7.896, 7.128, 7.934], [5.435, 1.147, 6.698], [3.135, 2.264, 6.19], [9.962, 4.317, 6.978], [7.642, 8.2, 12.541], [4.354, 2.448, 8.592], [2.32, 7.533, 7.676], [6.473, 6.124, 6.007], [8.878, 5.3, 6.254], [1.109, 0.936, 5.17], [4.253, 8.412, 9.406], [0.96, 6.769, 8.151], [9.624, 3.639, 8.425], [4.681, 8.892, 6.901], [5.628, 5.337, 7.158], [1.901, 1.814, 9.148], [3.78, 10.468, 5.092], [1.904, 9.073, 11.84], [10.139, 8.938, 17.118], [0.8, 10.037, 9.592], [6.007, 5.654, 20.898], [7.262, 2.152, 22.479], [6.606, 6.098, 15.263], [6.375, 2.049, 18.797], [8.73, 5.656, 21.084], [6.008, 2.153, 20.897], [5.97, 0.403, 22.854], [0.312, 10.465, 15.948], [5.968, 7.409, 22.853], [4.733, 9.355, 17.111], [3.779, 1.204, 15.513], [0.136, 1.857, 16.781], [0.715, 3.905, 22.846], [9.846, 7.404, 21.372], [8.986, 0.06, 15.162], [10.354, 5.929, 17.118], [4.666, 4.046, 19.194], [5.018, 2.882, 15.228], [7.153, 10.366, 15.746], [7.264, 9.151, 22.479], [4.856, 0.372, 19.247], [3.482, 2.155, 21.093], [6.01, 9.15, 20.896], [9.844, 3.904, 21.371], [0.716, 0.404, 22.846], [10.006, 7.442, 19.264], [8.732, 9.154, 21.085], [7.251, 3.832, 18.545], [7.497, 7.14, 18.774], [4.594, 7.407, 21.384], [1.459, 9.537, 14.744], [8.411, 7.403, 22.902], [3.156, 3.905, 22.906], [7.235, 8.576, 16.783], [5.968, 3.907, 22.854], [2.476, 4.845, 18.209], [8.409, 3.904, 22.898], [2.007, 9.153, 22.479], [10.261, 0.419, 19.286], [0.714, 7.404, 22.846], [5.687, 6.029, 16.975], [7.138, 0.411, 17.954], [6.243, 5.575, 18.833], [3.859, 4.14, 16.327], [0.655, 2.13, 18.66], [0.758, 5.648, 20.89], [8.486, 6.489, 15.477], [2.008, 5.652, 22.478], [7.263, 5.654, 22.479], [4.932, 7.388, 19.227], [6.531, 4.258, 14.791], [10.344, 3.874, 19.198], [9.845, 0.405, 21.373], [3.48, 9.157, 21.093], [3.155, 0.405, 22.908], [3.48, 5.656, 21.092], [0.754, 2.152, 20.891], [8.411, 0.403, 22.901], [4.596, 0.405, 21.384], [1.856, 10.318, 17.606], [8.91, 7.344, 17.311], [0.782, 9.058, 18.837], [6.075, 8.959, 18.574], [4.596, 3.907, 21.382], [4.947, 2.345, 17.47], [3.727, 0.581, 17.388], [2.648, 2.326, 18.258], [0.757, 9.15, 20.891], [8.728, 2.154, 21.085], [2.009, 2.154, 22.478], [3.154, 7.405, 22.906], [0.854, 5.74, 18.781], [6.653, 1.743, 15.511], [1.988, 7.519, 18.636], [6.092, 9.727, 14.086], [0.47, 7.346, 13.344], [9.008, 3.266, 15.295], [5.587, 4.18, 10.88], [3.37, 7.1, 16.656], [3.327, 0.217, 13.163]]}, "structure_after_r2SCAN": {"cell_angstrom": [10.5, 10.5, 28.0], "elements": "O O Si O O O O O O O Si O O O Si Si O O Si Si O O Si Si O O Si O Si Si O Si Si Si Si Si O Si Si O Si O Si O O O O O Si O O O O O O Si O O O O O O O Si O O Si O O O O O O Hf Hf Hf O O O Hf O O O O O Hf O O O Hf Hf Hf O O O Hf O O O O O Hf O O O O O O O Hf O O O O Hf O Hf O O Hf Hf O O O Hf O O O O O Hf O Hf Hf Hf Hf O Hf O O O Hf O Hf O O O Ba Ba O Ba Ba", "tags": "10100010110100101111011010000011100011111111101011110000100000100001011122112221211122111112122221211212212122121111121221112222222111121112222111111111", "positions_angstrom": [[8.431, 8.47, 9.977], [10.096, 2.97, 6.016], [0.887, 9.966, 11.194], [10.276, 7.886, 8.139], [8.275, 9.634, 7.495], [0.673, 5.413, 7.257], [8.196, 4.838, 10.375], [6.567, 9.819, 5.35], [1.198, 6.333, 9.691], [10.005, 9.282, 11.82], [7.968, 6.648, 6.364], [8.932, 1.807, 12.545], [10.433, 0.871, 7.56], [6.603, 4.826, 8.357], [6.258, 8.351, 13.124], [10.237, 1.318, 6.005], [4.658, 3.221, 13.344], [0.576, 2.832, 13.631], [7.756, 1.5, 11.486], [2.216, 5.572, 10.732], [8.426, 7.992, 5.509], [3.854, 2.238, 11.077], [5.115, 3.003, 11.826], [3.906, 7.888, 7.915], [3.615, 6.42, 10.935], [9.047, 0.356, 5.381], [1.273, 0.52, 8.391], [5.052, 3.951, 6.535], [8.095, 9.594, 5.883], [8.754, 8.41, 8.447], [6.296, 1.901, 12.012], [4.777, 7.463, 10.642], [3.157, 2.712, 9.663], [2.573, 0.771, 5.851], [4.541, 2.48, 6.986], [5.128, 10.182, 6.016], [0.891, 0.995, 11.761], [10.505, 2.294, 12.278], [8.46, 9.077, 11.432], [5.818, 7.073, 14.015], [6.644, 5.134, 9.965], [5.163, 8.474, 11.905], [4.184, 3.488, 17.8], [2.68, 4.225, 9.889], [1.558, 5.482, 12.155], [2.347, 10.496, 7.287], [7.604, 10.412, 11.326], [4.578, 6.407, 7.766], [9.111, 3.541, 9.948], [10.332, 3.313, 10.984], [6.155, 6.639, 10.327], [8.125, 2.232, 10.085], [7.896, 7.128, 7.934], [5.435, 1.147, 6.698], [3.135, 2.264, 6.19], [9.962, 4.317, 6.978], [7.769, 8.069, 12.505], [4.354, 2.448, 8.592], [2.32, 7.533, 7.676], [6.473, 6.124, 6.007], [8.878, 5.3, 6.254], [1.109, 0.936, 5.17], [4.3, 8.409, 9.407], [0.96, 6.769, 8.151], [9.624, 3.639, 8.425], [4.681, 8.892, 6.901], [5.628, 5.337, 7.158], [1.918, 1.798, 9.169], [3.78, 10.468, 5.092], [2.061, 9.091, 11.76], [10.714, 8.719, 16.982], [0.818, 10.005, 9.563], [6.638, 5.442, 20.757], [7.893, 1.94, 22.338], [7.157, 6.002, 15.02], [6.936, 1.886, 18.645], [9.361, 5.444, 20.944], [6.638, 1.94, 20.756], [6.601, 0.191, 22.713], [0.729, 10.327, 15.859], [6.599, 7.197, 22.713], [5.273, 9.178, 16.976], [4.347, 1.06, 15.373], [0.625, 1.7, 16.687], [1.346, 3.692, 22.705], [10.477, 7.192, 21.231], [9.437, -0.246, 15.02], [10.747, 5.629, 17.023], [5.265, 3.848, 19.064], [5.57, 2.759, 15.112], [7.603, 10.246, 15.63], [7.895, 8.939, 22.338], [5.444, 0.169, 19.104], [4.113, 1.943, 20.953], [6.641, 8.937, 20.755], [10.475, 3.692, 21.23], [1.347, 0.192, 22.706], [10.599, 7.245, 19.122], [9.363, 8.941, 20.945], [7.834, 3.648, 18.35], [8.092, 6.944, 18.685], [5.225, 7.195, 21.243], [1.915, 9.501, 14.644], [9.042, 7.19, 22.761], [3.787, 3.692, 22.765], [7.786, 8.448, 16.698], [6.599, 3.694, 22.714], [3.03, 4.642, 18.104], [9.04, 3.692, 22.757], [2.638, 8.941, 22.338], [10.83, 0.199, 19.154], [1.345, 7.192, 22.706], [6.398, 5.868, 16.788], [7.701, 0.268, 17.801], [6.84, 5.404, 18.682], [4.474, 4.022, 16.256], [1.242, 1.903, 18.542], [1.389, 5.436, 20.749], [9.035, 6.443, 15.263], [2.639, 5.44, 22.337], [7.894, 5.442, 22.338], [5.52, 7.171, 19.072], [7.039, 4.166, 14.568], [10.929, 3.647, 19.076], [10.476, 0.193, 21.232], [4.11, 8.945, 20.952], [3.786, 0.193, 22.768], [4.111, 5.444, 20.951], [1.386, 1.94, 20.751], [9.042, 0.191, 22.76], [5.227, 0.193, 21.244], [2.388, 10.197, 17.499], [9.432, 7.183, 17.181], [1.384, 8.846, 18.682], [6.61, 8.794, 18.44], [5.227, 3.695, 21.241], [5.491, 2.164, 17.332], [4.271, 0.405, 17.227], [3.223, 2.141, 18.13], [1.388, 8.937, 20.75], [9.359, 1.941, 20.944], [2.64, 1.942, 22.337], [3.785, 7.192, 22.766], [1.382, 5.53, 18.626], [7.242, 1.662, 15.431], [2.528, 7.292, 18.362], [6.367, 9.647, 14.064], [0.693, 7.374, 13.352], [9.55, 3.378, 15.48], [5.668, 4.177, 10.868], [3.987, 6.806, 16.43], [3.565, 0.22, 13.029]]}, "run_times": ["melt and quench of 2 cells with the learned potential PET-MAD, 64 runs (152 atoms): 2,449 to 5,325 s each on 4 vCPUs (AMD EPYC, Intel Xeon).", "r²SCAN relaxation, 127 runs (152 atoms): 85 to 1,193 s each on 16 vCPUs (AMD EPYC, Intel Xeon).", "HSE06 single point, 4 runs (152 atoms): 328 to 542 s each on 16 vCPUs (AMD EPYC)."]}